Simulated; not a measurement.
{"formula": "Y2Zn2Te", "space_group": "P-6m2", "property": "relaxed structure and formation energy", "method": {"name": "r²SCAN", "program": "dft", "known_error": "On compounds other than oxides and halides in our tests, it missed measured formation enthalpies by 0.06 eV per atom and volumes by 1.6% on average. Its competing phases and elements may have used one too. Put on one zero, their energies agreed within 0.13 meV per atom in nine of ten, but about one magnetic run in fifty ended in another state."}, "notes": ["A learned potential took the relaxation's first steps, and DFT finished it. No distortion of lower symmetry was looked for, except any that an order of spins or orbitals brings, so the crystal may be unstable against one.", "The values with spin–orbit coupling rest on a further run, with no atom moved. All the others leave it out.", "The hull is built from a list of measured and predicted phases of these elements, in the same method. Most of those were relaxed by a learned potential and then loosely by DFT, which in a few left the potential's cell as it was.", "In our tests the cohesive energies of 22 transition metals missed by 0.4 eV per atom on average, and a compound carries its elements' errors in proportion.", "The states at the Fermi level are averaged over about 0.1 eV.", "A label such as Zn1 counts that element's sites, in the structure's order.", "The formation energy is relative to hcp Y (ferromagnetic in r²SCAN, unlike the real metal; the moments lower that metal by about 40 meV per Y atom), hcp Zn and trigonal Te.", "Our list of phases has no other structure of this formula, so none was compared."], "values": {"formation_energy_eV_per_atom": -0.902, "energy_above_hull_meV_per_atom": 0, "cohesive_energy_eV_per_atom": 3.59, "band_gap_eV": 0.0, "states_at_fermi_level_per_eV_per_atom": 0.58, "unenhanced_sommerfeld_coefficient_mJ_per_K2_per_mol_of_atoms": 1.36, "density_g_per_cm3": 5.94, "volume_Å3_per_atom": 24.38, "magnetic_order": "none", "formation_energy_with_spin_orbit_eV_per_atom": -0.899, "band_gap_with_spin_orbit_eV": 0.0, "states_at_fermi_level_with_spin_orbit_per_eV_per_atom": 0.58, "dimensions_of_bonding": 3, "is_polar": false, "nearest_neighbours_Å": {"Zn–Zn": 2.46, "Y–Zn": 3.09, "Y–Te": 3.18}, "neighbours": {"Y": "6 Zn at 3.09 Å and 3 Te at 3.18 Å", "Zn1": "3 Zn at 2.46 Å and 6 Y at 3.09 Å", "Zn2": "3 Zn at 2.46 Å and 6 Y at 3.09 Å", "Te": "6 Y at 3.18 Å [TeY₆ trigonal prism]"}, "shortest_distances_of_other_pairs_Å": {"Y–Y": 3.75}, "lowest_mixture_of_other_formulas": [{"formula": "YZn2", "space_group": "Imma", "share_of_atoms": 0.562, "formation_energy_eV_per_atom": -0.453, "structure_is_by_analogy": true}, {"formula": "Y6ZnTe5", "space_group": "C2/m", "share_of_atoms": 0.3, "formation_energy_eV_per_atom": -1.398, "structure_is_from": "Alexandria"}, {"formula": "Y5Te6", "space_group": "C2/m", "share_of_atoms": 0.138, "formation_energy_eV_per_atom": -1.653, "structure_is_from": "Alexandria"}], "energy_above_that_mixture_meV_per_atom": 0}, "structure": {"cell": {"a": 4.256, "c": 7.772}, "sites": [["Y", "2g", 0, 0, 0.241], ["Zn", "1c", "1/3", "2/3", 0], ["Zn", "1e", "2/3", "1/3", 0], ["Te", "1d", "1/3", "2/3", 0.5]], "relaxed_in": "r²SCAN", "before_relaxation": {"source": "a calculated one from the Open Quantum Materials Database", "space_group": "P-6m2", "cell": {"a": 4.3, "c": 7.652}, "sites": [["Y", "2g", 0, 0, 0.2402], ["Zn", "1c", "1/3", "2/3", 0], ["Zn", "1e", "2/3", "1/3", 0], ["Te", "1d", "1/3", "2/3", 0.5]]}}, "notes_on_the_results": {"notes": ["Through its 3 Te, Y shares a face with 1 Y, and corners with 12 Y (Y–Te–Y 84 to 134°). That count leaves out Zn.", "The relaxed crystal is itself among the listed phases, one from OQMD.", "No lower state came from starting with parallel or opposed spins."]}, "run_times": {"relaxation_and_ground_state": ["The learned potential PET-MAD, first guess at the structure, which DFT may not use (5 atoms): 11 s on 4 vCPUs (AMD EPYC).", "r²SCAN single point, 12 runs: from 7 s (5 atoms, 384 k-points, light settings) to 31 s (10 atoms, 160 k-points, spin-polarised, light settings) on 4 vCPUs (AMD EPYC), summing to 3.0 min.", "r²SCAN relaxation, 2 runs (5 atoms, 6 steps): 14 s (405 k-points) and 31 s (1,008 k-points) on 4 vCPUs (AMD EPYC).", "r²SCAN single point with band energies (5 atoms, 405 k-points, bands at 168 k-points): 20 s on 4 vCPUs (AMD EPYC).", "r²SCAN single point with density of states (5 atoms, 196 k-points, 1,568-point k-mesh for the density of states): 17 s on 4 vCPUs (AMD EPYC).", "r²SCAN+SOC single point with density of states (5 atoms, 196 k-points, 1,568-point k-mesh for the density of states): 14 s on 16 vCPUs (AMD EPYC).", "Together these used 22 vCPU-minutes."]}}